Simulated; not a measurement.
{"subject": "Diffusion of Pb along the Σ5 (210)[001] symmetric tilt boundary of Ir (fcc)", "series": ["Solutes and the host's own atoms diffusing along the Σ5 (210)[001] symmetric tilt boundary of Ir (fcc), in which the moving element changes", "Diffusion of Pb along grain boundaries of Ir (fcc), in which the boundary changes", "Diffusion of Pb along the Σ5 (210)[001] symmetric tilt boundary of metals, in which the host changes"], "method": "Plane-wave PAW r²SCAN, at a cutoff of 570 eV, with no spin–orbit coupling, zero-point energy, tunnelling or entropy. The periodic cell has 150 sites and one defect, 8.6 Å from its images. Its size is fixed, as are the atoms at its second boundary, 13.3 Å away. The perfect crystal's cell has 108 sites, and meshes that are about as dense. A learned potential proposed the defect's forms and the hops between them, some of several atoms at once, within about 4.5 Å of the boundary. An optimiser of ours then relaxed on r²SCAN's forces the forms that might be lowest, and the forms and saddles of the lowest routes, aiming at 0.03 eV/Å, on 5 k-points and with a Gaussian smearing of 0.25 eV. Those runs had no spin. It passed by those of the host's hops that the potential, corrected by the case's DFT results, put about 0.3 eV or more under their route's top. Hops in which atoms pass from site to site in a ring round the cell were left out. Each relaxed hop was traced from end to end, in steps that move no atom by more than about 1 Å, so a short one may have no points but its ends and its top. No frequencies were calculated. Each energy is a single point on 25 k-points, with a search for lower electronic states, extrapolated from a smearing of 0.15 eV. There the program solves a few k-points and interpolates to the rest, and the search's trials take a coarser mesh. The other methods are such single points on r²SCAN's deciding structures, on 25 k-points, scaled to their own volume of Ir: PBEsol (330 eV, lengths × 0.9959) and RPBE (330 eV, lengths × 1.011). Lengths, charges and moments are r²SCAN's. A route is a chain of hops that carries Pb on without end, at least partly along the named direction, and its migration barrier is its highest point over that defect's lowest form. A guest and its vacancy or extra atom travel together, within about half the cell's width, so routes on which they part are left out. Each activation energy counts from the lowest state in its own cell, so where the boundary binds the mover it can have a higher one than the crystal and still carry more. An activation energy adds the cost of forming that defect from the lowest state of Pb in the same cell, with the host's atoms taken from or given to the perfect crystal.", "known_errors": "In random cases without a gap, a second search, twice as hard and on another potential, changed the easiest direction's value by 0.03 eV on average (2% of the mean value), and by over 0.1 eV in 4 of 32, and the other direction's by 0.02 eV on average (1% of the mean value), and by over 0.1 eV in 3 of 32. In tests, mostly of metals' grain boundaries, a new search in a cell of about twice the area changed the easiest direction's value by 0.15 eV on average (8% of the mean value), and by over 0.1 eV in 7 of 12, and the other direction's by 0.13 eV on average (6% of the mean value), and by over 0.1 eV in 3 of 11. One ordered boundary or interface at 0 K isn't a real one, which is more disordered and has many routes.", "lab_check": "This sort missed its lab check, of activation energies in metals. Differences between guests in one metal were off by 0.41 eV, or 148% of their measured size. Differences between metals' self-diffusion were off by 0.50 eV, or 54% of their measured size. Most guests' measurements are of the triple product, which includes segregation, and were compared with the route's top over the guest in the perfect crystal. The median of three of our higher-energy boundaries stood for a polycrystal. Each was taken in its easiest direction, though a real polycrystal needs the harder ones too.", "clean_boundary": {"method": "r²SCAN", "crystal": "fcc", "sigma": 5, "disorientation_deg": 36.87, "energy_J_m2": 1.634, "excess_volume_A": 0.4, "work_of_separation_J_m2": 5.07, "roomiest_hole_radius_A": 2.25, "roomiest_hole_radius_in_the_bulk_A": 1.92, "repeat_in_coincidence_cells": 1, "found_by": "A search of 5,099 trials on interatomic potentials, ranked by the learned PET-MAD, varied the grains' slide, the boundary's number of atoms and its repeat, at the crystal's composition. r²SCAN relaxed the lowest candidates, and this is the lowest of those that ended soundly, or the simplest that ties with it."}, "doubts": ["Some of these results are doubtful; see the notes after them."], "in_the_perfect_crystal": [{"defect": "Pb on a site", "searched": {"PET-MAD": {"starts": 5, "forms": 1}, "r²SCAN": {"forms": 1}}, "forms": [{"form": "A", "Pb": {"neighbours_A": {"Ir": [2.79, 2.79, 2.79, 2.79, 2.79, 2.79, 2.79, 2.79, 2.79, 2.79, 2.79, 2.79]}, "next_atom_beyond_those_A": 3.84, "Voronoi_volume_A3": 15.3, "from_the_nearest_Ir_site_A": 0.0, "Bader_charge_e": 0.83}, "over_the_lowest_form_eV": {"r²SCAN": 0.0}}], "lowest_form_over_the_lowest_state_of_Pb_here_eV": {"r²SCAN": 0.0, "PBEsol": 0.0, "RPBE": 0.0}}, {"defect": "Pb in place of Ir, with one Ir vacancy", "searched": {"PET-MAD": {"starts": 20, "forms": 4, "paths": 8}, "r²SCAN": {"forms": 2, "paths": 2}}, "forms": [{"form": "A", "Pb": {"neighbours_A": {"Ir": [2.69, 2.69, 2.69, 2.69, 2.79, 2.79, 2.91, 2.91, 2.91, 2.91, 3.01]}, "next_atom_beyond_those_A": 3.62, "Voronoi_volume_A3": 17.2, "from_the_nearest_Ir_site_A": 0.28, "Bader_charge_e": 0.8}, "emptiest_Ir_site_before_it_was_emptied": {"neighbours_A": {"Ir": [2.72, 2.72, 2.72, 2.72, 2.72, 2.72, 2.72, 2.72, 2.72, 2.72, 2.72, 2.72]}, "next_atom_beyond_those_A": 3.84, "Voronoi_volume_A3": 14.2}, "nearest_atom_to_that_site_now_A": 2.44, "Pb_to_that_A": 2.44, "over_the_lowest_form_eV": {"r²SCAN": 0.0}}, {"form": "B", "Pb": {"neighbours_A": {"Ir": [2.78, 2.78, 2.78, 2.78, 2.78, 2.79, 2.79, 2.8, 2.8, 2.8, 2.81, 2.81]}, "next_atom_beyond_those_A": 3.83, "Voronoi_volume_A3": 15.4, "from_the_nearest_Ir_site_A": 0.02, "Bader_charge_e": 0.81}, "emptiest_Ir_site_before_it_was_emptied": {"neighbours_A": {"Ir": [2.72, 2.72, 2.72, 2.72, 2.72, 2.72, 2.72, 2.72, 2.72, 2.72, 2.72, 2.72]}, "next_atom_beyond_those_A": 3.84, "Voronoi_volume_A3": 14.2}, "nearest_atom_to_that_site_now_A": 2.62, "Pb_to_that_A": 4.69, "over_the_lowest_form_eV": {"r²SCAN": 0.7}}], "lowest_form_over_the_lowest_state_of_Pb_here_eV": {"r²SCAN": 0.92, "PBEsol": 1.14, "RPBE": 0.85}, "main_hops": [{"hop": 1, "between_forms": ["A", "A"], "atoms_that_move_A": [["Pb", 2.16]], "Pb_at_the_top": {"neighbours_A": {"Ir": [2.54, 2.54, 2.54, 2.54]}, "next_atom_beyond_those_A": 3.05, "Voronoi_volume_A3": 18.8, "Bader_charge_e": 0.84}, "top_over_its_two_ends_eV": {"r²SCAN": [0.52, 0.52]}, "top_over_the_lowest_form_eV": {"r²SCAN": 0.52}}, {"hop": 2, "between_forms": ["A", "B"], "atoms_that_move_A": [["Ir", 2.59]], "Ir_at_the_top": {"neighbours_A": {"Ir": [2.48, 2.48, 2.5, 2.51]}, "next_atom_beyond_those_A": 2.85, "Voronoi_volume_A3": 17.8, "Bader_charge_e": 0.05}, "top_over_its_two_ends_eV": {"r²SCAN": [2.7, 2.0]}, "top_over_the_lowest_form_eV": {"r²SCAN": 2.7}}], "lowest_route_in_any_direction": {"hops_in_a_repeat": 7, "repeat_A": 2.72, "highest_hop": 2, "migration_barrier_eV": {"r²SCAN": 2.7, "PBEsol": 2.83, "RPBE": 2.53}}}, {"defect": "Pb as an interstitial, or on a site beside an interstitial Ir atom", "not_calculated": "The learned potential put this defect's forms, and any routes that it found, over 1 eV above another's."}], "at_the_boundary": [{"defect": "Pb on a site", "searched": {"PET-MAD": {"starts": 26, "forms": 10}, "r²SCAN": {"forms": 1}}, "forms": [{"form": "A", "Pb": {"height_A": 0.03, "neighbours_A": {"Ir": [2.86, 2.88, 2.9, 2.9, 2.9, 2.9, 2.93, 2.93, 2.93, 2.94, 2.99, 2.99]}, "next_atom_beyond_those_A": 3.84, "Voronoi_volume_A3": 18.3, "from_the_nearest_Ir_site_A": 0.02, "Bader_charge_e": 0.77}, "over_the_lowest_form_eV": {"r²SCAN": 0.0}}]}, {"defect": "Pb in place of Ir, with one Ir vacancy", "searched": {"PET-MAD": {"starts": 224, "forms": 223, "paths": 854}, "r²SCAN": {"forms": 17, "paths": 15, "further_tops_looked_at": 18}}, "forms": [{"form": "A", "Pb": {"height_A": 0.03, "neighbours_A": {"Ir": [2.72, 2.76, 2.76]}, "next_atom_beyond_those_A": 3.22, "Voronoi_volume_A3": 21.4, "from_the_nearest_Ir_site_A": 1.2, "Bader_charge_e": 0.82}, "emptiest_Ir_site_before_it_was_emptied": {"height_A": 1.17, "neighbours_A": {"Ir": [2.41, 2.62, 2.62, 2.62, 2.64, 2.69, 2.69, 2.83, 2.85, 2.85]}, "next_atom_beyond_those_A": 3.68, "Voronoi_volume_A3": 14.9}, "nearest_atom_to_that_site_now_A": 1.21, "Pb_to_that_A": 1.21, "over_the_lowest_form_eV": {"r²SCAN": 0.0}}, {"form": "B", "Pb": {"height_A": 0.87, "neighbours_A": {"Ir": [2.61, 2.68, 2.77, 2.83, 2.94, 3.07, 3.15, 3.2]}, "next_atom_beyond_those_A": 3.35, "Voronoi_volume_A3": 21.2, "from_the_nearest_Ir_site_A": 1.13, "Bader_charge_e": 0.81}, "emptiest_Ir_site_before_it_was_emptied": {"height_A": 0.02, "neighbours_A": {"Ir": [2.8, 2.8, 2.8, 2.8, 2.81, 2.83, 2.85, 2.85, 2.87, 2.87, 2.92, 2.94]}, "next_atom_beyond_those_A": 3.84, "Voronoi_volume_A3": 16.9}, "nearest_atom_to_that_site_now_A": 1.83, "Pb_to_that_A": 1.83, "over_the_lowest_form_eV": {"r²SCAN": 1.43}}, {"form": "C", "Pb": {"height_A": 0.19, "neighbours_A": {"Ir": [2.81, 2.82, 2.85, 2.86, 2.88, 2.91, 2.94, 3.04, 3.07, 3.12, 3.14]}, "next_atom_beyond_those_A": 3.72, "Voronoi_volume_A3": 20.4, "from_the_nearest_Ir_site_A": 0.26, "Bader_charge_e": 0.76}, "emptiest_Ir_site_before_it_was_emptied": {"height_A": 1.9, "neighbours_A": {"Ir": [2.63, 2.69, 2.69, 2.73, 2.74, 2.74, 2.75, 2.77, 2.77, 2.8, 2.8]}, "next_atom_beyond_those_A": 3.74, "Voronoi_volume_A3": 15.5}, "nearest_atom_to_that_site_now_A": 2.53, "Pb_to_that_A": 2.53, "over_the_lowest_form_eV": {"r²SCAN": 1.47}}, {"form": "D", "Pb": {"height_A": 1.07, "neighbours_A": {"Ir": [2.74, 2.75, 2.82, 2.82, 3.03, 3.1, 3.1, 3.2, 3.32, 3.39, 3.43]}, "next_atom_beyond_those_A": 3.46, "Voronoi_volume_A3": 21.1, "from_the_nearest_Ir_site_A": 0.95, "Bader_charge_e": 0.78}, "emptiest_Ir_site_before_it_was_emptied": {"height_A": 0.02, "neighbours_A": {"Ir": [2.8, 2.8, 2.8, 2.8, 2.81, 2.83, 2.85, 2.85, 2.87, 2.87, 2.92, 2.94]}, "next_atom_beyond_those_A": 3.84, "Voronoi_volume_A3": 16.9}, "nearest_atom_to_that_site_now_A": 1.94, "Pb_to_that_A": 1.96, "host_atoms_well_off_their_sites": 1, "over_the_lowest_form_eV": {"r²SCAN": 2.39}}, {"form": "E", "Pb": {"height_A": 1.15, "neighbours_A": {"Ir": [2.5, 2.72, 2.74, 2.75, 2.77, 2.77, 2.86, 2.86, 3.07, 3.08]}, "next_atom_beyond_those_A": 3.68, "Voronoi_volume_A3": 17.3, "from_the_nearest_Ir_site_A": 0.21, "Bader_charge_e": 0.72}, "emptiest_Ir_site_before_it_was_emptied": {"height_A": 1.84, "neighbours_A": {"Ir": [2.62, 2.69, 2.69, 2.74, 2.74, 2.74, 2.75, 2.77, 2.77, 2.8, 2.8]}, "next_atom_beyond_those_A": 3.74, "Voronoi_volume_A3": 15.5}, "nearest_atom_to_that_site_now_A": 2.49, "Pb_to_that_A": 3.88, "over_the_lowest_form_eV": {"r²SCAN": 2.64}}, {"form": "F", "Pb": {"height_A": 0.18, "neighbours_A": {"Ir": [2.64, 2.75, 2.81, 2.92, 3.09, 3.19, 3.22, 3.33, 3.35]}, "next_atom_beyond_those_A": 3.42, "Voronoi_volume_A3": 22.3, "from_the_nearest_Ir_site_A": 1.06, "Bader_charge_e": 0.79}, "emptiest_Ir_site_before_it_was_emptied": {"height_A": 1.84, "neighbours_A": {"Ir": [2.62, 2.69, 2.69, 2.74, 2.74, 2.74, 2.75, 2.77, 2.77, 2.8, 2.8]}, "next_atom_beyond_those_A": 3.74, "Voronoi_volume_A3": 15.5}, "nearest_atom_to_that_site_now_A": 2.04, "Pb_to_that_A": 3.3, "host_atoms_well_off_their_sites": 1, "over_the_lowest_form_eV": {"r²SCAN": 3.12}}], "lowest_form_over_the_lowest_state_of_Pb_here_eV": {"r²SCAN": 0.0, "PBEsol": 0.0, "RPBE": 0.0}, "main_hops": [{"hop": 1, "between_forms": ["C", "B"], "atoms_that_move_A": [["Pb", 1.58]], "Pb_at_the_top": {"height_A": 0.48, "neighbours_A": {"Ir": [2.64, 2.67, 2.74, 2.81, 2.9, 2.96, 3.13, 3.23]}, "next_atom_beyond_those_A": 3.5, "Voronoi_volume_A3": 21.5, "Bader_charge_e": 0.8}, "top_over_its_two_ends_eV": {"r²SCAN": [0.1, 0.13]}, "top_over_the_lowest_form_eV": {"r²SCAN": 1.56}}, {"hop": 2, "between_forms": ["D", "B"], "atoms_that_move_A": [["Ir", 1.9]], "Ir_at_the_top": {"height_A": 0.81, "neighbours_A": {"Ir": [2.36, 2.4, 2.58, 2.78, 2.9, 2.99, 3.05], "Pb": [2.72]}, "next_atom_beyond_those_A": 3.39, "Voronoi_volume_A3": 17.6, "Bader_charge_e": -0.1}, "top_over_its_two_ends_eV": {"r²SCAN": [0.76, 1.72]}, "top_over_the_lowest_form_eV": {"r²SCAN": 3.15}}, {"hop": 3, "between_forms": ["one that isn't listed", "one that isn't listed"], "atoms_that_move_A": [["Ir", 2.06]], "Ir_at_the_top": {"height_A": 0.06, "neighbours_A": {"Ir": [2.58, 2.6, 2.62]}, "next_atom_beyond_those_A": 2.9, "Voronoi_volume_A3": 19.2, "Bader_charge_e": 0.07}, "top_over_the_lowest_form_eV": {"r²SCAN": 3.37}}, {"hop": 4, "between_forms": ["one that isn't listed", "one that isn't listed"], "atoms_that_move_A": [["Ir", 2.02], ["Ir", 1.38]], "Ir_at_the_top": {"height_A": 0.06, "neighbours_A": {"Ir": [2.58, 2.6, 2.62]}, "next_atom_beyond_those_A": 2.9, "Voronoi_volume_A3": 19.2, "Bader_charge_e": 0.07}, "top_over_the_lowest_form_eV": {"r²SCAN": 3.38}}, {"hop": 5, "between_forms": ["F", "E"], "atoms_that_move_A": [["Ir", 2.0], ["Ir", 1.89], ["Pb", 1.01]], "Pb_at_the_top": {"height_A": 1.0, "neighbours_A": {"Ir": [2.52, 2.73, 2.74, 2.81, 2.81, 2.86, 2.86, 2.95, 3.04, 3.17]}, "next_atom_beyond_those_A": 3.65, "Voronoi_volume_A3": 18.1, "Bader_charge_e": 0.75}, "top_over_its_two_ends_eV": {"r²SCAN": [0.29, 0.77]}, "top_over_the_lowest_form_eV": {"r²SCAN": 3.41}}], "lowest_route_along_[001]": {"hops_in_a_repeat": 10, "repeat_A": {"[001]": 3.85, "[1-20]": 0.0}, "highest_hop": 2, "migration_barrier_eV": {"r²SCAN": 3.15, "PBEsol": 3.37, "RPBE": 2.91}}, "lowest_route_along_[1-20]": {"highest_hop": 5, "migration_barrier_eV": {"r²SCAN": 3.41, "PBEsol": 3.64, "RPBE": 3.23}}}, {"defect": "Pb as an interstitial, or on a site beside an interstitial Ir atom", "searched": {"PET-MAD": {"starts": 156, "forms": 56, "paths": 1089}, "r²SCAN": {"forms": 11, "paths": 10, "further_tops_looked_at": 8}}, "forms": [{"form": "A", "Pb": {"height_A": 0.03, "neighbours_A": {"Ir": [2.86, 2.87, 2.88, 2.89, 2.91, 2.91, 2.92, 2.92, 2.93, 2.95, 3.04, 3.06]}, "next_atom_beyond_those_A": 3.71, "Voronoi_volume_A3": 18.4, "from_the_nearest_Ir_site_A": 0.04, "Bader_charge_e": 0.79}, "Ir_atom_farthest_off_a_site": {"height_A": 0.04, "neighbours_A": {"Ir": [2.4, 2.41, 2.51, 2.52, 2.52, 2.53, 2.63, 2.71, 2.72]}, "next_atom_beyond_those_A": 3.24, "Voronoi_volume_A3": 13.1, "from_the_nearest_Ir_site_A": 2.11}, "Pb_to_that_A": 4.67, "host_atoms_well_off_their_sites": 1, "over_the_lowest_form_eV": {"r²SCAN": 0.0}}, {"form": "B", "Pb": {"height_A": 0.04, "neighbours_A": {"Ir": [2.78, 2.8, 2.82, 2.86, 2.89, 2.93, 2.98, 2.98, 2.99, 3.06, 3.1, 3.15, 3.15]}, "next_atom_beyond_those_A": 3.73, "Voronoi_volume_A3": 18.3, "from_the_nearest_Ir_site_A": 0.16, "Bader_charge_e": 0.81}, "Ir_atom_farthest_off_a_site": {"height_A": 0.07, "neighbours_A": {"Ir": [2.41, 2.43, 2.54, 2.55, 2.55, 2.55, 2.62, 2.76], "Pb": [2.78]}, "next_atom_beyond_those_A": 3.17, "Voronoi_volume_A3": 13.4, "from_the_nearest_Ir_site_A": 2.11}, "Pb_to_that_A": 2.78, "host_atoms_well_off_their_sites": 1, "over_the_lowest_form_eV": {"r²SCAN": 0.17}}, {"form": "C", "Pb": {"height_A": 1.14, "neighbours_A": {"Ir": [2.55, 2.58, 2.62, 2.62, 2.76, 2.83, 2.84, 2.96, 3.02]}, "next_atom_beyond_those_A": 3.23, "Voronoi_volume_A3": 16.6, "from_the_nearest_Ir_site_A": 0.45, "Bader_charge_e": 0.76}, "Ir_atom_farthest_off_a_site": {"height_A": 0.16, "neighbours_A": {"Ir": [2.38, 2.45, 2.52, 2.58, 2.61, 2.64, 2.79, 2.88, 3.0], "Pb": [2.62]}, "next_atom_beyond_those_A": 3.45, "Voronoi_volume_A3": 13.7, "from_the_nearest_Ir_site_A": 2.04}, "Pb_to_that_A": 2.62, "host_atoms_well_off_their_sites": 1, "over_the_lowest_form_eV": {"r²SCAN": 0.92}}, {"form": "D", "Pb": {"height_A": 1.09, "neighbours_A": {"Ir": [2.55, 2.58, 2.62, 2.62, 2.75, 2.82, 2.84, 2.98, 3.01]}, "next_atom_beyond_those_A": 3.22, "Voronoi_volume_A3": 16.5, "from_the_nearest_Ir_site_A": 0.43, "Bader_charge_e": 0.76}, "Ir_atom_farthest_off_a_site": {"height_A": 0.09, "neighbours_A": {"Ir": [2.38, 2.44, 2.53, 2.58, 2.6, 2.64, 2.78, 2.87, 3.03], "Pb": [2.62]}, "next_atom_beyond_those_A": 3.43, "Voronoi_volume_A3": 13.7, "from_the_nearest_Ir_site_A": 2.04}, "Pb_to_that_A": 2.62, "host_atoms_well_off_their_sites": 1, "over_the_lowest_form_eV": {"r²SCAN": 1.0}}], "main_hops": [{"hop": 1, "between_forms": ["C", "C"], "atoms_that_move_A": [["Pb", 2.98], ["Ir", 2.28], ["Ir", 2.28]], "Pb_at_the_top": {"height_A": 0.33, "neighbours_A": {"Ir": [2.47, 2.58, 2.63, 2.64, 2.65, 2.68, 2.82, 2.85, 2.89]}, "next_atom_beyond_those_A": 3.2, "Voronoi_volume_A3": 15.4, "Bader_charge_e": 0.7}, "top_over_its_two_ends_eV": {"r²SCAN": [1.44, 1.44]}, "top_over_the_lowest_form_eV": {"r²SCAN": 2.36}}, {"hop": 2, "between_forms": ["D", "B"], "atoms_that_move_A": [["Ir", 2.46], ["Pb", 2.46], ["Ir", 2.25]], "Pb_at_the_top": {"height_A": 0.32, "neighbours_A": {"Ir": [2.54, 2.66, 2.66, 2.71, 2.97, 2.98]}, "next_atom_beyond_those_A": 3.37, "Voronoi_volume_A3": 19.9, "Bader_charge_e": 0.78}, "top_over_its_two_ends_eV": {"r²SCAN": [1.66, 2.48]}, "top_over_the_lowest_form_eV": {"r²SCAN": 2.65}}], "lowest_route_along_[001]": {"hops_in_a_repeat": 5, "repeat_A": {"[001]": 3.85, "[1-20]": 0.0}, "highest_hop": 1, "migration_barrier_eV": {"r²SCAN": 2.36, "PBEsol": 2.4, "RPBE": 2.29}}, "lowest_route_along_[1-20]": {"hops_in_a_repeat": 9, "repeat_A": {"[001]": 1.92, "[1-20]": 4.3}, "highest_hop": 2, "migration_barrier_eV": {"r²SCAN": 2.65, "PBEsol": 2.84, "RPBE": 2.42}}}], "result": {"in the perfect crystal": {"carried_in_r²SCAN_by": "Pb in place of Ir, with one Ir vacancy", "activation_energy_eV": {"r²SCAN": 3.62, "PBEsol": 3.97, "RPBE": 3.38}}, "along [001]": {"carried_in_r²SCAN_by": "Pb in place of Ir, with one Ir vacancy", "activation_energy_eV": {"r²SCAN": 3.15, "PBEsol": 3.37, "RPBE": 2.91}}, "along [1-20]": {"carried_in_r²SCAN_by": "Pb in place of Ir, with one Ir vacancy", "activation_energy_eV": {"r²SCAN": 3.41, "PBEsol": 3.64, "RPBE": 3.23}}, "segregation_energy_eV_negative_if_bound": {"r²SCAN": -1.98, "PBEsol": -2.0, "RPBE": -2.02}, "easiest_top_over_the_lowest_state_in_the_perfect_crystal_eV": {"r²SCAN": 1.17, "PBEsol": 1.37, "RPBE": 0.89}, "easiest_direction_less_the_perfect_crystal_eV": {"r²SCAN": -0.47, "PBEsol": -0.6, "RPBE": -0.47}, "agreement": "The methods agree on the sign. In r²SCAN, PBEsol and RPBE the activation energy is lower along the boundary. They span 0.13 eV, or 22% of the largest.", "with_the_segregation_energy_counted": {"about": "That difference plus the segregation energy is the change in the activation energy of the flux of Pb, while it's dilute and in equilibrium with the perfect crystal. A strongly bound one soon fills its sites, and then gains less.", "easiest_direction_less_the_perfect_crystal_eV": {"r²SCAN": -2.46, "PBEsol": -2.6, "RPBE": -2.49}, "agreement": "The methods agree on the sign. In r²SCAN, PBEsol and RPBE that flux has a lower activation energy along the boundary. They span 0.14 eV, or 5% of the largest."}, "log10_rates": {"about": "The common logarithm of (kT/h) exp(−E/kT), per second, with that activation energy as E. The prefactor is assumed, and entropies and correlation are left out, so it may be off by a few powers of ten.", "at_100_C": {"easiest direction": {"r²SCAN": -29.7, "PBEsol": -32.6, "RPBE": -26.4, "spread": 6.2}, "perfect crystal": {"r²SCAN": -36.0, "PBEsol": -40.7, "RPBE": -32.8, "spread": 7.9}}, "at_400_C": {"easiest direction": {"r²SCAN": -10.4, "PBEsol": -12.1, "RPBE": -8.6, "spread": 3.5}, "perfect crystal": {"r²SCAN": -14.0, "PBEsol": -16.6, "RPBE": -12.2, "spread": 4.4}}}}, "structures": {"of": "Pb in place of Ir, with one Ir vacancy, at the boundary, relaxed in r²SCAN", "cell_A": [[9.6125, 4.2988, 0.0], [0.0, 8.5976, 0.0], [0.0, 0.0, 26.6006]], "boundary_at_z_A": 13.3, "symbols": "Ir Ir Ir Ir Ir Ir Ir Ir Ir Ir Ir Ir Ir Ir Ir Ir Ir Ir Ir Ir Ir Ir Ir Ir Ir Ir Ir Ir Ir Ir Ir Ir Ir Ir Ir Ir Ir Ir Ir Ir Ir Ir Ir Ir Ir Ir Ir Ir Ir Ir Ir Ir Ir Ir Ir Ir Ir Ir Ir Ir Ir Ir Ir Ir Ir Ir Ir Ir Ir Ir Ir Ir Ir Ir Ir Ir Ir Ir Ir Ir Ir Ir Ir Ir Ir Ir Ir Ir Ir Ir Ir Ir Ir Ir Ir Ir Ir Ir Ir Ir Ir Ir Ir Ir Ir Ir Ir Ir Ir Ir Ir Ir Ir Ir Ir Ir Ir Ir Ir Ir Ir Ir Ir Ir Ir Ir Ir Ir Ir Ir Ir Ir Ir Ir Ir Ir Ir Ir Ir Ir Ir Ir Ir Ir Ir Ir Ir Ir Pb", "lowest_form_A": [[3.84, 0.48, 1.17], [3.84, 3.02, 1.84], [3.84, 3.0, 24.7], [3.84, 0.45, 25.37], [1.92, 2.21, 26.58], [5.77, 4.78, 1.17], [5.77, 7.32, 1.84], [5.77, 7.3, 24.7], [5.77, 4.75, 25.37], [3.84, 6.51, 26.58], [7.69, 9.08, 1.17], [7.69, 11.62, 1.84], [7.69, 11.59, 24.7], [7.69, 9.05, 25.37], [5.77, 10.81, 26.58], [9.61, 4.78, 1.17], [9.61, 7.32, 1.84], [9.61, 7.3, 24.7], [9.61, 4.75, 25.37], [7.69, 6.51, 26.58], [11.54, 9.08, 1.17], [11.54, 11.62, 1.84], [11.54, 11.59, 24.7], [11.54, 9.05, 25.37], [9.61, 10.81, 26.58], [1.92, 1.3, 2.75], [1.92, 3.86, 3.64], [3.84, 2.16, 4.46], [1.92, 0.44, 5.33], [1.92, 3.02, 6.25], [3.84, 1.31, 7.02], [3.84, 3.89, 7.94], [1.92, 2.18, 8.83], [3.84, 0.47, 9.6], [3.81, 3.03, 10.56], [1.92, 1.28, 11.36], [3.96, 2.02, 13.27], [1.92, 1.27, 15.18], [3.81, 3.01, 15.98], [3.84, 0.46, 16.93], [1.92, 2.17, 17.71], [3.84, 3.87, 18.6], [3.84, 1.29, 19.52], [1.92, 3.0, 20.29], [1.92, 0.41, 21.21], [3.84, 2.14, 22.08], [1.92, 3.83, 22.89], [1.92, 1.27, 23.78], [3.84, 5.6, 2.76], [3.84, 8.16, 3.65], [5.77, 6.46, 4.46], [3.85, 4.73, 5.34], [3.84, 7.31, 6.24], [5.78, 5.61, 7.03], [5.77, 8.19, 7.91], [3.84, 6.46, 8.8], [5.77, 4.75, 9.6], [5.77, 7.33, 10.48], [3.88, 5.61, 11.38], [3.87, 8.15, 12.06], [5.78, 6.38, 13.27], [3.87, 8.14, 14.48], [3.88, 5.6, 15.16], [5.77, 7.32, 16.06], [5.77, 4.74, 16.93], [3.84, 6.44, 17.74], [5.77, 8.17, 18.63], [5.78, 5.59, 19.51], [3.85, 7.29, 20.3], [3.85, 4.71, 21.2], [5.77, 6.43, 22.08], [3.84, 8.13, 22.89], [3.84, 5.58, 23.78], [5.77, 9.9, 2.75], [5.77, 12.46, 3.65], [7.69, 10.75, 4.46], [5.76, 9.03, 5.33], [5.76, 11.62, 6.23], [7.68, 9.91, 7.03], [7.69, 12.49, 7.91], [5.76, 10.76, 8.78], [7.69, 9.05, 9.6], [7.68, 11.63, 10.48], [5.78, 9.9, 11.39], [5.76, 12.44, 12.06], [7.67, 10.68, 13.27], [5.76, 12.42, 14.47], [5.78, 9.89, 15.15], [7.68, 11.61, 16.06], [7.69, 9.03, 16.93], [5.76, 10.75, 17.76], [7.69, 12.47, 18.63], [7.68, 9.89, 19.51], [5.76, 11.6, 20.31], [5.76, 9.01, 21.21], [7.69, 10.73, 22.08], [5.77, 12.43, 22.89], [5.77, 9.88, 23.79], [7.69, 5.6, 2.75], [7.69, 8.16, 3.65], [9.61, 6.46, 4.46], [7.69, 4.73, 5.33], [7.7, 7.32, 6.23], [9.62, 5.61, 7.02], [9.62, 8.19, 7.94], [7.7, 6.46, 8.78], [9.62, 4.77, 9.6], [9.65, 7.32, 10.56], [7.68, 5.6, 11.39], [7.7, 8.14, 12.06], [9.49, 6.32, 13.27], [7.7, 8.12, 14.47], [7.68, 5.59, 15.15], [9.65, 7.31, 15.98], [9.62, 4.75, 16.93], [7.7, 6.45, 17.76], [9.62, 8.17, 18.6], [9.62, 5.59, 19.52], [7.7, 7.3, 20.31], [7.69, 4.71, 21.21], [9.61, 6.44, 22.08], [7.69, 8.14, 22.89], [7.69, 5.58, 23.79], [9.61, 9.9, 2.76], [9.61, 12.46, 3.65], [11.54, 10.75, 4.48], [9.61, 9.03, 5.34], [9.61, 11.61, 6.24], [11.54, 9.9, 7.04], [11.54, 12.49, 7.92], [9.61, 10.76, 8.8], [11.54, 9.05, 9.67], [11.53, 11.59, 10.52], [9.57, 9.91, 11.38], [9.59, 12.45, 12.06], [11.54, 10.9, 13.26], [9.59, 12.44, 14.48], [9.57, 9.9, 15.16], [11.54, 11.58, 16.02], [11.54, 9.04, 16.86], [9.61, 10.74, 17.74], [11.54, 12.47, 18.62], [11.54, 9.88, 19.49], [9.61, 11.59, 20.3], [9.61, 9.01, 21.2], [11.54, 10.72, 22.06], [9.61, 12.43, 22.89], [9.61, 9.87, 23.78], [1.92, 3.88, 13.27]], "top_of_the_easiest_route_A": [[3.84, 0.48, 1.17], [3.84, 3.02, 1.84], [3.84, 3.0, 24.7], [3.84, 0.45, 25.37], [1.92, 2.21, 26.58], [5.77, 4.78, 1.17], [5.77, 7.32, 1.84], [5.77, 7.3, 24.7], [5.77, 4.75, 25.37], [3.84, 6.51, 26.58], [7.69, 9.08, 1.17], [7.69, 11.62, 1.84], [7.69, 11.59, 24.7], [7.69, 9.05, 25.37], [5.77, 10.81, 26.58], [9.61, 4.78, 1.17], [9.61, 7.32, 1.84], [9.61, 7.3, 24.7], [9.61, 4.75, 25.37], [7.69, 6.51, 26.58], [11.54, 9.08, 1.17], [11.54, 11.62, 1.84], [11.54, 11.59, 24.7], [11.54, 9.05, 25.37], [9.61, 10.81, 26.58], [1.94, 1.3, 2.74], [1.95, 3.86, 3.65], [3.88, 2.16, 4.44], [1.97, 0.44, 5.33], [1.97, 3.03, 6.22], [3.9, 1.32, 7.0], [3.9, 3.9, 7.89], [1.98, 2.19, 8.82], [3.92, 0.48, 9.58], [3.97, 3.02, 10.38], [2.94, 4.07, 12.5], [1.72, 3.8, 14.5], [1.82, 1.26, 15.22], [3.74, 3.0, 16.04], [3.76, 0.44, 16.93], [1.84, 2.13, 17.78], [3.77, 3.86, 18.65], [3.78, 1.27, 19.53], [1.86, 2.98, 20.33], [1.88, 0.4, 21.22], [3.81, 2.12, 22.1], [1.89, 3.83, 22.9], [1.91, 1.27, 23.79], [3.86, 5.6, 2.74], [3.87, 8.16, 3.63], [5.8, 6.46, 4.45], [3.89, 4.74, 5.32], [3.9, 7.33, 6.2], [5.84, 5.62, 7.0], [5.84, 8.2, 7.87], [3.92, 6.49, 8.74], [5.88, 4.78, 9.54], [5.92, 7.38, 10.4], [4.08, 5.74, 11.2], [4.06, 8.13, 12.07], [5.79, 6.39, 13.3], [3.75, 8.11, 14.45], [3.75, 5.51, 15.06], [5.66, 7.28, 16.05], [5.67, 4.72, 16.95], [3.76, 6.42, 17.74], [5.69, 8.15, 18.64], [5.7, 5.57, 19.54], [3.79, 7.28, 20.31], [3.8, 4.7, 21.21], [5.74, 6.42, 22.09], [3.82, 8.12, 22.89], [3.83, 5.57, 23.79], [5.78, 9.91, 2.74], [5.8, 12.46, 3.64], [7.72, 10.76, 4.45], [5.81, 9.04, 5.31], [5.83, 11.63, 6.22], [7.76, 9.92, 6.99], [7.77, 12.49, 7.89], [5.87, 10.76, 8.74], [7.8, 9.08, 9.57], [7.75, 11.64, 10.48], [5.86, 9.91, 11.3], [5.79, 12.45, 12.06], [7.59, 10.66, 13.32], [5.68, 12.38, 14.46], [5.68, 9.86, 15.2], [7.59, 11.58, 16.06], [7.6, 9.02, 16.96], [5.67, 10.73, 17.76], [7.62, 12.45, 18.64], [7.63, 9.87, 19.54], [5.71, 11.58, 20.32], [5.72, 9.0, 21.22], [7.66, 10.72, 22.09], [5.74, 12.42, 22.9], [5.75, 9.87, 23.79], [7.7, 5.6, 2.74], [7.72, 8.16, 3.64], [9.64, 6.46, 4.45], [7.74, 4.74, 5.32], [7.75, 7.33, 6.22], [9.68, 5.62, 7.01], [9.69, 8.2, 7.93], [7.8, 6.46, 8.76], [9.71, 4.78, 9.61], [9.68, 7.32, 10.53], [7.76, 5.61, 11.39], [7.76, 8.17, 12.06], [9.38, 6.4, 13.4], [7.58, 8.12, 14.49], [7.58, 5.55, 15.2], [9.48, 7.25, 16.08], [9.53, 4.71, 16.98], [7.59, 6.41, 17.79], [9.54, 8.15, 18.64], [9.55, 5.57, 19.54], [7.63, 7.28, 20.32], [7.64, 4.7, 21.22], [9.58, 6.42, 22.1], [7.66, 8.13, 22.9], [7.67, 5.57, 23.8], [9.63, 9.9, 2.75], [9.64, 12.46, 3.64], [11.57, 10.76, 4.47], [9.66, 9.04, 5.32], [9.68, 11.62, 6.22], [11.6, 9.91, 7.04], [11.6, 12.52, 7.92], [9.71, 10.78, 8.8], [11.63, 9.03, 9.72], [11.62, 11.61, 10.5], [9.64, 9.91, 11.4], [9.64, 12.43, 12.06], [11.37, 10.74, 13.36], [9.49, 12.4, 14.49], [9.5, 9.87, 15.17], [11.46, 11.57, 16.04], [11.44, 9.01, 16.95], [9.53, 10.72, 17.77], [11.47, 12.45, 18.64], [11.47, 9.87, 19.53], [9.56, 11.58, 20.32], [9.57, 9.0, 21.22], [11.5, 10.72, 22.09], [9.58, 12.43, 22.9], [9.6, 9.87, 23.79], [2.22, 1.46, 12.31]]}, "notes_on_the_results": {"doubts": ["For Pb as an interstitial, or on a site beside an interstitial Ir atom, at the boundary: in this narrow cell it can travel through its periodic image, by a closed row of displaced atoms or by leaving a part of itself behind, which is no lone defect's route. Such forms, and the hops whose proposed paths do so, were set aside. ", "For Pb as an interstitial, or on a site beside an interstitial Ir atom, at the boundary: its highest hop along [001] moves 3 atoms at once, by 7.5 Å in all, in a cell only 8.6 Å wide, so its barrier may depend on that width.", "For Pb as an interstitial, or on a site beside an interstitial Ir atom, at the boundary: its highest hop along [1-20] moves 3 atoms at once, by 7.2 Å in all, in a cell only 8.6 Å wide, so its barrier may depend on that width."]}, "run_times": ["search for forms and paths on the learned potential PET-MAD, 25 runs (107 to 151 atoms): 2 to 4,426 s each on 8 vCPUs (AMD EPYC, Intel Xeon).", "search for forms and paths on the learned potential PET-MAD, 3 runs (149 to 151 atoms): 2,564 to 5,535 s each on 16 vCPUs (AMD EPYC, Intel Xeon).", "force constants on the learned potential PET-MAD, from which DFT's optimiser starts, 21 runs (149 to 151 atoms): 41 to 279 s each on 8 vCPUs (AMD EPYC, Intel Xeon).", "r²SCAN relaxations of forms, paths and saddles in the DFT code, 29 runs (149 to 151 atoms): 13 to 179 s each on one H100.", "r²SCAN single point, with a search for lower electronic states, in the DFT code, 23 runs (107 to 151 atoms): 41 to 83 s each on one H100.", "PBEsol stresses of the perfect crystal, for its lattice, in the DFT code (1 atoms): 5 s on 16 vCPUs (AMD EPYC).", "PBEsol single point, with a search for lower electronic states, in the DFT code, 8 runs (149 to 151 atoms): 23 to 34 s each on one H100.", "RPBE stresses of the perfect crystal, for its lattice, in the DFT code (1 atoms): 5 s on 16 vCPUs (AMD EPYC).", "RPBE single point, with a search for lower electronic states, in the DFT code, 8 runs (149 to 151 atoms): 24 to 34 s each on one H100.", "r²SCAN single point, with a search for lower electronic states, in the DFT code, 2 runs (108 to 150 atoms): 49 to 64 s each on one H200.", "PBEsol single point, with a search for lower electronic states, in the DFT code (150 atoms): 23 s on one H200.", "RPBE single point, with a search for lower electronic states, in the DFT code (150 atoms): 28 s on one H200.", "r²SCAN relaxations of forms, paths and saddles in the DFT code, 5 runs (107 to 108 atoms): 422 to 803 s each on 8 vCPUs (AMD EPYC 9755).", "PBEsol single point, with a search for lower electronic states, in the DFT code, 4 runs (107 to 108 atoms): 217 to 281 s each on 8 vCPUs (AMD EPYC, AMD EPYC 9755).", "RPBE single point, with a search for lower electronic states, in the DFT code, 4 runs (107 to 108 atoms): 206 to 450 s each on 8 vCPUs (AMD EPYC, AMD EPYC 9755)."]}